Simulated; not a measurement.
{"formula": "Ba2MnScS5", "space_group": "Cmc2_1", "property": "surface energy and band edges", "of": {"face": "(0 2 1)", "terminations": ["S, with Mn at 0.88 Å, 2 S at 1.23 Å and Sc at 2.31 Å beneath it as cut", "S, with Sc at 1.21 Å and S at 2.01 Å beneath it as cut"]}, "method": {"name": "r²SCAN+rVV10 on a slab", "program": "dft"}, "notes": ["The cut isn't flat, but goes round some atoms.", "The slab's two sides differ, so its energy and stress are their means, and any pair of numbers is in the order of the terminations.", "The slab is bare and stoichiometric. A learned potential (PET-OMat) chose its cut and starting positions, from which r²SCAN+rVV10 relaxed it, with its middle held.", "The remaining notes are on the crystal's structure and ground state.", "Without a U, the gap in r²SCAN+rVV10 of a compound with moments on an open d shell can be several times too narrow.", "r²SCAN+rVV10 can choose the wrong magnetic order, or give one to a crystal that really has none."], "caution": "Some of these results are doubtful; see the notes after them.", "structure": {"cell": {"a": 4.081, "b": 17.463, "c": 12.451}, "sites": [["Ba", "4a", 0, 0.1255, 0], ["Ba", "4a", 0, 0.1276, 0.3622], ["Mn", "4a", 0, 0.4394, 0.2486], ["Sc", "4a", 0, 0.2004, 0.6684], ["S", "4a", 0, 0.0382, 0.6701], ["S", "4a", 0, 0.3085, 0.0388], ["S", "4a", 0, 0.3123, 0.3121], ["S", "4a", 0, 0.3396, 0.6799], ["S", "4a", 0, 0.4964, 0.4075]], "relaxed_in": "r²SCAN+rVV10", "starting_structure": "a calculated one from the Alexandria database", "slab": {"atoms": 108, "thickness_A": 21.4, "surface_cell": {"a": 8.16, "b": 15.34, "gamma": 82.4}}}, "values": {"mean_surface_energy_J_per_m2": null, "ionisation_energy_eV": null, "electron_affinity_eV": null}, "ground_state": {"method": "r²SCAN+rVV10", "program": "dft", "energy_above_hull_meV_per_atom": 63, "magnetic_order": "antiferromagnetic"}, "notes_on_the_results": {"notes": ["More than 3.5 Å below the face, neighbouring atoms move 0.5 Å against each other as the slab relaxes, so it may no longer be a piece of this crystal. So its figures are unreliable, and none is given as a value.", "The cut breaks 11.3 Ba–S (3.12 to 3.56 Å), 1.6 Mn–S (2.36 Å) and 1.6 Sc–S (2.83 Å) bonds per nm², besides 3.2 Mn–Sc (3.34 Å) and 1.6 Ba–S (3.75 Å) contacts, for the two new faces together."], "on_the_method": {"known_error": "None applies, since it gives no value."}}, "run_times": {"this_property": ["The learned potential PET-OMat, first guess at the structure, which DFT may not use (36 atoms): 11 s on 4 vCPUs (AMD EPYC).", "The learned potential PET-OMat, screening and relaxations of candidate slabs, 4 runs: from 2.0 min (at most 96 atoms, 1 face) to 3.8 min (at most 200 atoms, 6 faces) on 16 vCPUs, summing to 12 min.", "r²SCAN+rVV10 relaxation in a fixed cell, 8 runs (spin-polarised, cell with vacuum): from 2.6 min (36 atoms, 9 k-points, 6 steps) to 11 min (72 atoms, 25 k-points, 6 steps) on 16 vCPUs, summing to 44 min.", "r²SCAN+rVV10 relaxation in a fixed cell (108 atoms, 15 k-points, spin-polarised, cell with vacuum, 8 steps): 16 min on 32 vCPUs (Intel Xeon).", "r²SCAN+rVV10 single point, 16 runs (spin-polarised): from 39 s (72 atoms, 6 k-points, cell with vacuum) to 11 min (36 atoms, 49 k-points, cell with vacuum) on 16 vCPUs, summing to 69 min.", "r²SCAN+rVV10 single point, 3 runs (108 atoms, spin-polarised, cell with vacuum): from 8.0 min (35 k-points) to 13 min (28 k-points) on 32 vCPUs (Intel Xeon), summing to 33 min.", "r²SCAN+rVV10 single point with band energies (108 atoms, 35 k-points, bands at 14 k-points, spin-polarised, cell with vacuum): 17 min on 32 vCPUs (Intel Xeon).", "r²SCAN+rVV10 single point with band energies, 2 runs (36 atoms, bands at 1 k-point, spin-polarised): 11 s (8 k-points) and 11 s (24 k-points) on 16 vCPUs.", "HSE06 single point with band energies, 2 runs (36 atoms, 8 k-points, bands at 3 k-points, spin-polarised): 2.0 to 2.3 min each on 32 vCPUs (Intel Xeon).", "PBEsol+U single point, 2 runs (36 atoms, 4 k-points, spin-polarised): 20 to 25 s each on 4 vCPUs (AMD EPYC).", "PBEsol+U search for the lowest filling of the orbitals (36 atoms, 4 k-points, spin-polarised, light settings): 25 s on 4 vCPUs (AMD EPYC).", "HSE06 single point (72 atoms, 6 k-points, spin-polarised, cell with vacuum): 28 min on 32 vCPUs (Intel Xeon).", "HSE06 single point (36 atoms, 9 k-points, spin-polarised, cell with vacuum): 5.4 min on 16 vCPUs (AMD EPYC).", "Together these used 87 vCPU-hours.", "These runs were for 4 cuts of its faces together."]}}